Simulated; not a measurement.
{"formula": "Cs3Rb2PuO6", "space_group": "C2/m", "property": "effective masses", "method": {"name": "r²SCAN without spin–orbit coupling or phonons, as the bare bands' conductivity masses, averaged over each edge's carriers at 300 K", "program": "The DFT code and BoltzTraP2 26.3.1", "known_error": "We have no test on magnets or on bands as narrow as its electrons', whose masses depend strongly on the functional, and whose real carriers often hop as small polarons."}, "notes": ["A carrier's mass is the harmonic mean over directions.", "The distance to the next band is the least at one k-point, among the states within 0.1 eV of the edge.", "A density-of-states mass is that of one band with both spins which would hold as many carriers.", "The moments are held in their order, which a real crystal may have lost at 300 K. Another order, even of nearly the same energy, can halve or double a heavy mass.", "In reality an actinide's 5f bands are much changed by spin–orbit coupling and by correlation, which are left out, so the figures for any edge that is made of them are only a rough guide.", "Coordinates of k are in the reciprocal axes of the conventional cell.", "The remaining notes are on the crystal's structure and ground state.", "A partly filled 5f shell has several states in r²SCAN, and a calculation can end in one that is up to 0.1 eV per atom above the lowest, with another gap and another ranking of the magnetic orders.", "r²SCAN puts the filled 5f levels of plutonium too high and the empty ones too low, so the real gap may be much wider than r²SCAN's, as it was by 1.5 to 2 eV in our tests of three dioxides.", "With spin–orbit coupling a gap in r²SCAN is usually too narrow, so it needn't be nearer the real one than the gap without.", "r²SCAN can choose the wrong magnetic order, or give one to a crystal that really has none."], "caution": "The crystal's structure or ground state is in some doubt; see the notes after the results.", "structure": {"cell": {"a": 6.857, "b": 11.822, "c": 6.869, "beta": 108.78}, "sites": [["Cs", "2a", 0, 0, 0], ["Cs", "4g", 0, 0.3293, 0], ["Rb", "4h", 0, 0.1661, 0.5], ["Pu", "2d", 0, 0.5, 0.5], ["O", "4i", 0.3223, 0, 0.6873], ["O", "8j", 0.1801, 0.3798, 0.6781]], "relaxed_in": "r²SCAN", "starting_structure": "a calculated one from the Alexandria database"}, "values": {"electron_mass_mₑ": 28, "electron_masses_by_direction_mₑ": {"at 4° from [101]": 22, "along b": 29, "at 4° from [10−1]": 34}, "electron_density_of_states_mass_mₑ": 11, "effective_density_of_conduction_states_at_300_K_per_cm3": 9.4e+20, "conduction_bottom_at": "zone-boundary point k = (0, 0, 0.5)", "distance_to_the_next_conduction_band_of_its_spin_eV": 0.0, "distance_to_the_conduction_bottom_of_the_other_spin_eV": 0.17, "hole_mass_mₑ": 2.9, "hole_masses_by_direction_mₑ": {"at 11° from [101]": 1.8, "along b": 3.6, "at 11° from [10−1]": 4.5}, "hole_density_of_states_mass_mₑ": 4.1, "effective_density_of_valence_states_at_300_K_per_cm3": 2.1e+20, "valence_top_at": "zone-boundary point k = (0.5, 0.5, −0.5)", "distance_to_the_next_valence_band_of_its_spin_eV": 0.01, "distance_to_the_valence_top_of_the_other_spin_eV": 0.05}, "ground_state": {"method": "r²SCAN", "program": "dft", "energy_above_hull_meV_per_atom": 0, "magnetic_order": "ferromagnetic", "kind_of_order_is_decided_in_this_method": false}, "notes_on_the_results": {"notes": ["The remaining notes are on the crystal's structure and ground state.", "The ground state's moments on plutonium are the spins alone, without the orbital moments that spin–orbit coupling brings. The real moments on plutonium, and their order, may be quite different, or they may vanish.", "The magnetic order is undecided, since the lowest states are too close to rank with confidence."]}, "run_times": {"this_property": ["r²SCAN single point with band energies, 5 runs (12 atoms, 180 k-points, spin-polarised): from 20 s (bands at 68 k-points) to 81 s (bands at 300 k-points) on 16 vCPUs, summing to 4.4 min.", "BoltzTraP2, band interpolation and Boltzmann transport (12 atoms, 20 bands, 588 irreducible k-points): 12 s on 4 vCPUs (Intel Xeon).", "Together these used 72 vCPU-minutes."]}}